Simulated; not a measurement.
{"material": "Ag(111) on Ta₃N₅(110) (pseudobrookite structure)", "family": "metal films on covalent crystals", "design": {"metal": "Ag(111)", "substrate": "Ta3N5(110)"}, "interface": "Ag(111) on Ta₃N₅(110) (pseudobrookite structure)", "metal_structure": "fcc", "model": "A clean film on a clean face, at 0 K. It is strained to a common cell with at least six of its atoms to a layer, and never to a smaller one or a multiple of that, even where the two lattices match, so it usually meets the face at many different sites. The work of adhesion is the work to part them, or twice the metal's surface energy if that is less. The contact angle follows from it by the Young–Dupré equation.", "method": "r²SCAN+rVV10 with PAW at 450 eV, in the DFT code. The learned potential PET-MAD searched for the face's reconstruction and the film's placing, and DFT relaxed the lowest that it found, with the ceramic's lower half held and the film's outer layers rigid. There is no dipole correction. Each material's crystal and surface energy, and an insulator's band edges, were calculated once beforehand, and aren't among this design's timed runs.", "check_against_measurements": {"summary": "This method failed its check. The work of adhesion was compared with published wetting, mostly read at second hand. Nearly all is of liquid drops, whose works were divided by 0.78, the median ratio of the liquids' measured tensions to the calculated surface energies. On 27 pairs, changes were 0.65 J/m² off, where 0.45 was allowed and predicting none gives 0.61, and the values were 0.7 J/m² too high on average, perhaps because the measured faces were oxidised. Changes of metal on one crystal were 0.44 off, against 0.70, and changes of crystal 0.92, against 0.36. The angle was not scored, and the height and the barrier are unchecked. Only six of the listed crystals were compared, and no film of Sb, Bi or a compound.", "properties": {}}, "warnings": ["A barrier below about 1 eV may be no barrier at all, since r²SCAN's Fermi level stops near its own conduction edge, which lies up to 0.8 eV below HSE06's."], "work_of_adhesion_J_per_m2": 1.02, "work_to_part_J_per_m2": 1.02, "work_to_part_before_sides_relax_J_per_m2": 1.13, "work_to_part_by_PET_MAD_J_per_m2": 0.63, "given_back_as_sides_relax_J_per_m2": {"film": 0.02, "ceramic": 0.1}, "contact_angle_degrees": 100, "metal_surface_energy_J_per_m2": 1.24, "ceramic_surface_energy_mean_of_both_faces_J_per_m2": 1.48, "first_layer_above_highest_ceramic_atom_angstrom": 2.1, "first_layer_to_nearest_ceramic_atom": {"Ag–N": {"least_angstrom": 2.32, "mean_angstrom": 2.77, "film_atoms": 8, "film_atoms_near_the_least": 3, "near_means_within_angstrom": 0.35}, "Ag–Ta": {"least_angstrom": 2.93, "mean_angstrom": 3.27, "film_atoms": 8, "film_atoms_near_the_least": 5, "near_means_within_angstrom": 0.35}}, "in_the_top_angstrom_of_a_cell_of_the_bare_face": "5 N and 3 Ta", "area_angstrom2": 56.2, "film_principal_strains": [0.0287, -0.0502], "angle_as_laid_between_film_shortest_in_plane_bond_and_face_shortest_repeat_degrees": 0.0, "k_mesh": [5, 3, 1], "electron_barrier_with_HSE06_edges_eV": 0.35, "ceramic_HSE06_gap_on_its_mesh_eV": 2.29, "barrier_range_over_the_middle_atoms_eV": 0.11, "barrier_definition": "The bulk's HSE06 conduction edge, lined up on the electrostatic potential at the slab's middle atoms, less the slab's r²SCAN+rVV10 Fermi level. The range is the span of those atoms' line-ups. That span is between single sites of a thin, relaxed slab, and isn't the mean's error. In 173 test designs the innermost atoms alone moved the mean by at most about 0.25 eV.", "bulk_HSE06_and_r2SCAN_edges_seconds_on_16_CPUs": 50, "crystals": ["Ta₃N₅ is indexed in Cmcm, with a = 3.869 Å, b = 10.242 Å, c = 10.269 Å, as DFT relaxed it. It started from the Crystallography Open Database's entry 1005006, which PET-MAD relaxed first."], "structure_relaxed_by_PET_MAD": {"cell_angstrom": [[0.0, 5.474, 0.0], [-10.269, 0.0, 0.0], [0.0, 0.0, 29.751]], "elements": ["N", "N", "N", "Ta", "Ta", "Ta", "N", "N", "N", "N", "Ta", "Ta", "Ta", "N", "N", "N", "N", "N", "N", "Ta", "Ta", "Ta", "N", "N", "N", "N", "Ta", "Ta", "Ta", "N", "N", "N", "N", "N", "N", "Ta", "Ta", "Ta", "N", "N", "N", "N", "Ta", "Ta", "Ta", "N", "N", "N", "Ag", "Ag", "Ag", "Ag", "Ag", "Ag", "Ag", "Ag", "Ag", "Ag", "Ag", "Ag", "Ag", "Ag", "Ag", "Ag", "Ag", "Ag", "Ag", "Ag", "Ag", "Ag", "Ag", "Ag", "Ag", "Ag", "Ag", "Ag", "Ag", "Ag", "Ag", "Ag"], "positions_angstrom": [[-0.776, 0.036, 5.5], [-4.36, 0.037, 5.501], [-7.702, 4.826, 5.829], [-2.567, 4.678, 6.057], [-5.754, 4.143, 6.212], [-9.651, 4.142, 6.213], [-1.256, 3.118, 6.431], [-3.881, 3.115, 6.414], [-9.062, 2.206, 6.679], [-6.342, 2.207, 6.684], [-4.527, 1.451, 7.017], [-0.609, 1.45, 7.02], [-7.702, 0.859, 7.236], [-2.568, 0.352, 7.558], [-9.551, 5.156, 7.774], [-5.855, 5.155, 7.775], [-0.764, 1.585, 9.109], [-4.371, 1.586, 9.109], [-7.702, 0.893, 9.326], [-2.568, 0.529, 9.588], [-5.751, 5.379, 9.769], [-9.652, 5.379, 9.769], [-1.223, 4.551, 10.082], [-3.912, 4.551, 10.082], [-9.049, 3.642, 10.392], [-6.358, 3.646, 10.392], [-4.523, 2.812, 10.662], [-0.615, 2.809, 10.672], [-7.706, 2.183, 10.883], [-2.568, 1.824, 11.162], [-9.494, 1.145, 11.398], [-5.901, 1.155, 11.386], [-0.754, 3.067, 12.73], [-4.382, 3.061, 12.717], [-7.703, 2.38, 12.967], [-2.568, 1.912, 13.223], [-5.757, 1.299, 13.435], [-9.646, 1.304, 13.466], [-1.208, 0.524, 13.749], [-3.928, 0.55, 13.826], [-9.036, 5.131, 14.195], [-6.373, 5.074, 14.011], [-4.508, 4.119, 14.272], [-0.648, 4.12, 14.298], [-7.697, 3.58, 14.466], [-2.576, 3.416, 14.71], [-9.51, 2.68, 14.99], [-5.901, 2.681, 15.006], [-1.175, 1.661, 17.042], [-8.867, 0.255, 16.992], [-6.277, 1.698, 17.054], [-3.733, 0.31, 17.089], [-1.174, 4.435, 17.234], [-8.888, 3.002, 17.211], [-6.271, 4.451, 17.155], [-3.673, 3.053, 17.094], [-2.101, 3.025, 19.524], [-9.82, 1.643, 19.494], [-7.232, 3.049, 19.506], [-4.68, 1.676, 19.474], [-2.112, 0.311, 19.525], [-9.781, 4.391, 19.534], [-7.252, 0.329, 19.432], [-4.653, 4.408, 19.501], [-3.035, 4.401, 21.898], [-0.468, 3.032, 21.898], [-8.17, 4.401, 21.898], [-5.602, 3.032, 21.898], [-3.035, 1.664, 21.898], [-0.468, 0.295, 21.898], [-8.17, 1.664, 21.898], [-5.602, 0.295, 21.898], [-1.324, 1.664, 24.251], [-9.025, 0.295, 24.251], [-6.458, 1.664, 24.251], [-3.891, 0.295, 24.251], [-1.324, 4.401, 24.251], [-9.025, 3.032, 24.251], [-6.458, 4.401, 24.251], [-3.891, 3.032, 24.251]]}, "structure_relaxed_by_DFT": {"cell_angstrom": [[0.0, 5.474, 0.0], [-10.269, 0.0, 0.0], [0.0, 0.0, 29.751]], "elements": ["N", "N", "N", "Ta", "Ta", "Ta", "N", "N", "N", "N", "Ta", "Ta", "Ta", "N", "N", "N", "N", "N", "N", "Ta", "Ta", "Ta", "N", "N", "N", "N", "Ta", "Ta", "Ta", "N", "N", "N", "N", "N", "N", "Ta", "Ta", "Ta", "N", "N", "N", "N", "Ta", "Ta", "Ta", "N", "N", "N", "Ag", "Ag", "Ag", "Ag", "Ag", "Ag", "Ag", "Ag", "Ag", "Ag", "Ag", "Ag", "Ag", "Ag", "Ag", "Ag", "Ag", "Ag", "Ag", "Ag", "Ag", "Ag", "Ag", "Ag", "Ag", "Ag", "Ag", "Ag", "Ag", "Ag", "Ag", "Ag"], "positions_angstrom": [[-0.776, 0.036, 5.5], [-4.36, 0.037, 5.501], [-7.702, 4.826, 5.829], [-2.567, 4.678, 6.057], [-5.754, 4.143, 6.212], [-9.651, 4.142, 6.213], [-1.256, 3.118, 6.431], [-3.881, 3.115, 6.414], [-9.062, 2.206, 6.679], [-6.342, 2.207, 6.684], [-4.527, 1.451, 7.017], [-0.609, 1.45, 7.02], [-7.702, 0.859, 7.236], [-2.568, 0.352, 7.558], [-9.551, 5.156, 7.774], [-5.855, 5.155, 7.775], [-0.764, 1.585, 9.109], [-4.371, 1.586, 9.109], [-7.702, 0.893, 9.326], [-2.568, 0.529, 9.588], [-5.751, 5.379, 9.769], [-9.652, 5.379, 9.769], [-1.223, 4.551, 10.082], [-3.912, 4.551, 10.082], [-9.046, 3.643, 10.381], [-6.363, 3.646, 10.378], [-4.528, 2.817, 10.686], [-0.612, 2.815, 10.693], [-7.708, 2.205, 10.907], [-2.572, 1.848, 11.134], [-9.505, 1.147, 11.373], [-5.897, 1.155, 11.366], [-0.755, 3.038, 12.721], [-4.399, 3.027, 12.717], [-7.708, 2.359, 12.943], [-2.58, 1.924, 13.206], [-5.752, 1.311, 13.413], [-9.667, 1.311, 13.44], [-1.225, 0.504, 13.718], [-3.937, 0.541, 13.843], [-9.044, 5.132, 14.176], [-6.39, 5.064, 13.956], [-4.523, 4.136, 14.29], [-0.659, 4.141, 14.295], [-7.707, 3.581, 14.459], [-2.585, 3.367, 14.67], [-9.514, 2.661, 14.952], [-5.918, 2.662, 14.967], [-1.145, 1.622, 17.05], [-8.835, 0.22, 16.976], [-6.269, 1.631, 17.016], [-3.716, 0.284, 17.022], [-1.134, 4.399, 17.174], [-8.857, 2.975, 17.151], [-6.254, 4.381, 17.091], [-3.646, 3.039, 17.037], [-2.093, 3.012, 19.45], [-9.796, 1.628, 19.436], [-7.223, 3.024, 19.441], [-4.666, 1.665, 19.393], [-2.115, 0.292, 19.452], [-9.786, 4.375, 19.473], [-7.232, 0.3, 19.384], [-4.648, 4.394, 19.429], [-3.034, 4.398, 21.804], [-0.467, 3.029, 21.804], [-8.169, 4.398, 21.804], [-5.601, 3.029, 21.804], [-3.034, 1.66, 21.804], [-0.467, 0.292, 21.804], [-8.169, 1.66, 21.804], [-5.601, 0.292, 21.804], [-1.322, 1.66, 24.157], [-9.024, 0.292, 24.157], [-6.457, 1.66, 24.157], [-3.89, 0.292, 24.157], [-1.322, 4.398, 24.157], [-9.024, 3.029, 24.157], [-6.457, 4.398, 24.157], [-3.89, 3.029, 24.157]]}, "run_times": ["search of a film's placings with PET-MAD (80 atoms): 95 s on 16 vCPUs (AMD EPYC).", "r²SCAN+rVV10 relaxation of a slab, 5 runs (32 to 80 atoms): 59 to 201 s each on 16 vCPUs (AMD EPYC, Intel Xeon).", "r²SCAN+rVV10 levels of a slab (80 atoms): 58 s on 16 vCPUs (AMD EPYC)."]}